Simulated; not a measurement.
{"formula": "Mn2Au3Al3", "space_group": "P6_3/mcm", "property": "electric field gradients and quadrupole couplings", "method": {"name": "r²SCAN", "program": "dft", "known_error": "These runs use the DFT code's usual PAW data, as the ground state did."}, "notes": ["The gradients are for atoms at rest. Vzz is the tensor's principal value of largest size. A coupling is the size of eQVzz/h, for the isotope's tabulated quadrupole moment Q (Stone, IAEA, INDC(NDS)-0833, 2021).", "Spin–orbit coupling is left out, which can move the gradients at and beside Au. In our tests it moved some heavy elements' by next to nothing, and Bi's in Bi₂Se₃ by over half.", "The gradients are those of the magnetic state, whose order, uneven filling of the orbitals or slight distortion can give a site a gradient or an asymmetry that the structure's symmetry forbids. Where it makes a site's atoms differ, the largest is given. An NQR line leaves out the hyperfine field of that order, which would split it.", "The remaining notes are on the crystal's structure and ground state.", "r²SCAN can give a metal moments that are too large, or that the real one lacks, and can choose the wrong order."], "caution": "Some of these results are doubtful; see the notes after them.", "values": {"sites": {"Mn": {"Vzz_1e21_V_per_m2": -1.76, "asymmetry": 0.0, "isotope": "55Mn", "quadrupole_coupling_size_MHz": 14.1, "highest_NQR_line_MHz": 4.22}, "Au": {"Vzz_1e21_V_per_m2": 21.6, "asymmetry": 0.55, "Vzz_axis": "along c (towards a neighbouring Al)", "isotope": "197Au", "quadrupole_coupling_size_MHz": 285, "highest_NQR_line_MHz": 150}, "Al": {"Vzz_1e21_V_per_m2": -3.36, "asymmetry": 0.53, "isotope": "27Al", "quadrupole_coupling_size_MHz": 11.9, "highest_NQR_line_MHz": 3.4}}}, "structure": {"cell": {"a": 7.6, "c": 5.509}, "sites": [["Mn", "4d", "1/3", "2/3", 0], ["Au", "6g", 0.3599, 0, 0.25], ["Al", "6g", 0.707, 0, 0.25]], "relaxed_in": "r²SCAN", "starting_structure": "a calculated one from the Alexandria database"}, "ground_state": {"method": "r²SCAN", "program": "dft", "energy_above_hull_meV_per_atom": 64, "magnetic_order": "ferromagnetic"}, "notes_on_the_results": {"notes": ["By Löwdin's projections in the DFT code, Au's d orbitals hold 9.58 electrons, and dxy + dx²−y² − (dxz + dyz)/2 − dz² is −0.03, with z along the axis of Vzz. These counts move charge from anions to cations, so they compare only between sites with like neighbours, and to about 0.03 electron. A positive imbalance makes Vzz more positive, but uneven p orbitals, which aren't counted, often outweigh it.", "The gradient at Au is less sure than the known error says. Those of linear gold(I) were 11 to 38% too small, and those of square-planar gold(III) up to 1.9 mm/s off, most of all where the measured one is near zero.", "At Mn and Al, a coarser mesh of k-points may change the gradient by up to a quarter, or by 0.04 × 10²¹ V/m² where it is small."]}, "run_times": {"this_property": ["r²SCAN single point with electric field gradients (16 atoms, 972 k-points, spin-polarised): 70 s on 16 vCPUs (Intel Xeon).", "r²SCAN single point with electric field gradients on a coarser k-mesh as a check (16 atoms, 441 k-points, spin-polarised): 92 s on 4 vCPUs (Intel Xeon).", "r²SCAN single point (16 atoms, 432 k-points, spin-polarised): 41 s on 16 vCPUs (Intel Xeon).", "Together these used 36 vCPU-minutes."]}}